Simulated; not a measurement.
{"formula": "Fr3Mg2H7", "space_group": "I4/mmm", "property": "refractive index and optical absorption", "method": {"name": "r²SCAN by independent particles, moved to HSE06's gap, without excitons, local fields, phonons or spin–orbit coupling", "program": "dft", "known_error": "In our tests on 54 crystals with direct gaps over 1.2 eV, it missed the refractive index measured below the gap by 3% on average, while Abbe numbers were about a quarter too high, and absorption near the edge was often only half the measured."}, "notes": ["The onsets share the error of HSE06's gap. In our tests on 150 semiconductors to which it gave 1 to 4 eV, HSE06 missed the measured gap by 0.3 eV on average, and was up to about 1 eV too narrow in ionic ones.", "Coordinates of k are in the reciprocal axes of the conventional cell.", "The remaining notes are on the crystal's structure and ground state.", "Nearly all the compounds of Fr from which the hull is built are copies of like elements' compounds, so a missing competing phase is likelier than usual.", "The gap in r²SCAN is typically 20 to 30% too narrow, by our tests."], "values": {"refractive_index_at_long_wavelengths": 1.93, "electronic_permittivity": 3.72, "refractive_index_at_589_nm": 1.99, "refractive_index_at_589_nm_by_polarisation": {"across c": 2.0, "along c": 1.98}, "birefringence_at_long_wavelengths": 0.013, "birefringence_at_589_nm": 0.016, "abbe_number": 20, "onset_of_direct_absorption_at_1_per_μm_eV": 4.2, "onset_above_band_gap_eV": 0.58, "onset_of_direct_absorption_at_10_per_μm_eV": 4.48, "direct_absorption_at_589_nm_per_μm": 0, "efficiency_of_an_ideal_solar_cell_0.5_μm_thick_by_direct_absorption_percent": 0.0}, "structure": {"cell": {"a": 4.337, "c": 23.854}, "sites": [["Fr", "2a", 0, 0, 0], ["Fr", "4e", 0, 0, 0.1842], ["Mg", "4e", 0, 0, 0.4101], ["H", "2b", 0, 0, 0.5], ["H", "4e", 0, 0, 0.3295], ["H", "8g", 0, 0.5, 0.0912]], "relaxed_in": "r²SCAN", "starting_structure": "a guess, made by putting other elements into another crystal's structure, with its cell estimated from like compounds, by learned potentials and a fit to DFT's volumes"}, "ground_state": {"method": "r²SCAN", "program": "dft", "energy_above_hull_meV_per_atom": 52, "magnetic_order": "none"}, "notes_on_the_results": {"notes": ["Every transition is moved up by 0.42 eV, which makes the least direct gap 4.19 eV, as in HSE06. The band gap in HSE06 is 3.62 eV, and without phonons nothing is absorbed between the two.", "The transition across r²SCAN's least direct gap, at the zone-boundary point k = (0.5, 0, 0.5), is weak: its Kane energy 2|p|²/m is 0.83 eV, as a mean over polarisations (0.64 across c and 1.2 along c). The first transition at that point whose mean Kane energy is 1 eV or more lies 0.61 eV higher.", "The polarisations' onsets lie close together: their spread, from where one reaches 1 per μm to where all do, is 0.01 eV.", "Up to 11 eV, the mean ε₂, smoothed by 0.1 eV, has peaks of 5.7 at 5.9 eV and 5.9 at 6.7 eV."]}, "run_times": {"this_property": ["HSE06 single point with band energies (12 atoms, 25 k-points, bands at 7 k-points): 19 s on 16 vCPUs (Intel Xeon).", "r²SCAN single point with independent-particle optics, 2 runs (12 atoms, 100 k-points): 22 s (1 k-point for the optics, 25 empty bands) and 2.6 min (45 empty bands, k·p interpolation between the k-points) on 4 vCPUs (Intel Xeon).", "Together these used 17 vCPU-minutes."]}}